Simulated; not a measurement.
{"formula": "WMo3Cr4", "space_group": "Pmmm", "property": "relaxed structure and formation energy", "method": {"name": "r²SCAN", "program": "dft", "known_error": "On magnetic metals in our tests, it missed measured formation enthalpies by 0.08 eV per atom and volumes by 2% on average. Its competing phases and elements may have used any of our builds. Put on one zero, their energies agreed within 0.13 meV per atom in nine of ten, but about one magnetic run in fifty ended in another state."}, "notes": ["A learned potential took the relaxation's first steps, and DFT finished it. No distortion of lower symmetry was looked for, except any that an order of spins or orbitals brings, so the crystal may be unstable against one.", "The hull is built from a list of measured and predicted phases of these elements, in the same method. Most of those were relaxed by a learned potential and then loosely by DFT, which in a few left the potential's cell as it was.", "In our tests the cohesive energies of 22 transition metals missed by 0.4 eV per atom on average, and a compound carries its elements' errors in proportion.", "The states at the Fermi level are averaged over about 0.1 eV.", "A label such as Mo1 counts that element's sites, in the structure's order.", "The formation energy is relative to bcc W, bcc Mo and antiferromagnetic bcc Cr.", "Our list of phases has no other structure of this formula, so none was compared.", "r²SCAN puts the magnetic metals Cr, Fe and Co too low in energy beside many of their compounds, so one that has been made can seem unstable, most of all where that element is among its competing phases. In our tests, the formation energies of CoSb, Co₂P, Zr₂Co, HfCo₂, FeGe, FeSi and Cr₃Si lay about 0.1 to 0.2 eV per atom above measured ones, but those of Pt's alloys with Cr or Fe (CrPt₃, FePt, FePt₃ and Fe₃Pt) lay about as far below."], "caution": "Some of these results are doubtful; see the notes after them.", "values": {"formation_energy_eV_per_atom": 0.171, "energy_above_hull_meV_per_atom": 173, "cohesive_energy_eV_per_atom": 4.68, "band_gap_eV": 0.0, "states_at_fermi_level_per_eV_per_atom": 0.46, "unenhanced_sommerfeld_coefficient_mJ_per_K2_per_mol_of_atoms": 1.1, "density_g_per_cm3": 10.34, "volume_Å3_per_atom": 13.64, "magnetic_order": "ferrimagnetic", "kind_of_order_is_decided_in_this_method": true, "net_moment_μB_per_formula_unit": 0.77, "dimensions_of_bonding": 3, "is_polar": false, "nearest_neighbours_Å": {"Mo–Cr": 2.6, "W–Cr": 2.61}, "neighbours": {"W": "8 Cr at 2.61 Å, 4 Mo at 3.01 Å and 2 W at 3.01 Å", "Mo1": "8 Cr (4 at 2.60 and 4 at 2.61 Å) and 6 Mo at 3.01 Å", "Mo2": "8 Cr at 2.61 Å, 2 W at 3.01 Å and 4 Mo at 3.01 Å", "Cr1": "4 Mo at 2.61 Å, 4 W at 2.61 Å and 6 Cr at 3.01 Å", "Cr2": "8 Mo at 2.61 Å and 6 Cr at 3.01 Å", "Cr3": "6 Mo (2 at 2.60 and 4 at 2.61 Å), 2 W at 2.61 Å and 6 Cr at 3.01 Å"}, "lowest_mixture_of_other_formulas": [{"formula": "Cr", "share_of_atoms": 0.5}, {"formula": "WMo", "space_group": "Pm-3m", "share_of_atoms": 0.25, "formation_energy_eV_per_atom": -0.008, "structure_is_from": "OQMD"}, {"formula": "Mo", "share_of_atoms": 0.25}], "energy_above_that_mixture_meV_per_atom": 173}, "structure": {"cell": {"a": 3.01, "b": 4.258, "c": 8.515}, "sites": [["W", "1a", 0, 0, 0], ["Mo", "1c", 0, 0, 0.5], ["Mo", "2r", 0, 0.5, 0.2498], ["Cr", "1f", 0.5, 0.5, 0], ["Cr", "1h", 0.5, 0.5, 0.5], ["Cr", "2s", 0.5, 0, 0.2503]], "relaxed_in": "r²SCAN", "before_relaxation": {"source": "a calculated one from the Alexandria database", "space_group": "Pmmm", "cell": {"a": 3.025, "b": 4.273, "c": 8.545}, "sites": [["W", "1a", 0, 0, 0], ["Mo", "1c", 0, 0, 0.5], ["Mo", "2r", 0, 0.5, 0.2502], ["Cr", "1f", 0.5, 0.5, 0], ["Cr", "1h", 0.5, 0.5, 0.5], ["Cr", "2s", 0.5, 0, 0.2504]]}}, "notes_on_the_results": {"notes": ["DFT often gives a metal weak moments that the real one lacks, so this one's may not be real.", "Its bands and formation energy have no values with spin–orbit coupling, since the further runs for that didn't find the crystal's magnetic state again. Those runs have no gap, with the coupling or without it."]}, "run_times": {"relaxation_and_ground_state": ["The learned potential PET-OMat, first guess at the structure, which DFT may not use (8 atoms): 7 s on 4 vCPUs (AMD EPYC).", "r²SCAN single point, 2 runs (8 atoms, spin-polarised): 24 s (80 k-points) and 37 s (252 k-points, light settings) on 4 vCPUs.", "r²SCAN relaxation, 4 runs (8 atoms): from 9 s (324 k-points, 5 steps) to 18 s (800 k-points, spin-polarised, 3 steps) on 16 vCPUs (AMD EPYC), summing to 57 s.", "r²SCAN single point, 61 runs (8 atoms): from 9 s (288 k-points, light settings) to 47 s (288 k-points, spin-polarised, light settings) on 4 vCPUs, summing to 26 min.", "r²SCAN single point, 13 runs (spin-polarised): from 10 s (16 atoms, 144 k-points, light settings) to 16 s (8 atoms, 800 k-points) on 16 vCPUs (AMD EPYC), summing to 2.7 min.", "r²SCAN single point with band energies (8 atoms, 800 k-points, bands at 342 k-points, spin-polarised): 17 s on 16 vCPUs (AMD EPYC).", "r²SCAN single point with density of states, 2 runs (8 atoms, 216 k-points, 1,728-point k-mesh for the density of states, spin-polarised): 12 to 23 s each on 16 vCPUs (AMD EPYC).", "r²SCAN+SOC single point with density of states (8 atoms, 216 k-points, 1,728-point k-mesh for the density of states): 40 s on 16 vCPUs (AMD EPYC).", "Together these used 3.2 vCPU-hours."]}}